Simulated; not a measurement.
{"formula": "Co", "space_group": "P4_132", "property": "plasma frequency and Fermi velocity", "method": {"name": "r²SCAN", "program": "The DFT code and BoltzTraP2 26.3.1", "known_error": "In our tests on 28 metals, its plasma frequencies missed the measured ones by 13% in the median and were mostly too high, most of all in the magnets Fe and FeSn, at 1.7 and 2.6 times the measured."}, "notes": ["BoltzTraP2 interpolated the bands from 4900 irreducible k-points. The sums over the Fermi surface are at 300 K, without spin–orbit coupling. The plasma frequency is Drude's, unscreened. All electrons are taken to have one mean free path λ, which isn't calculated. Correlations that make electrons heavier are left out.", "These are the figures of the magnetic order that is given, and can change much with that order.", "The remaining notes are on the crystal's structure and ground state.", "r²SCAN can give a metal moments that are too large, or that the real one lacks, and can choose the wrong order."], "caution": "The crystal's structure or ground state is in some doubt; see the notes after the results.", "values": {"plasma_frequency_eV": 4.67, "rms_fermi_velocity_1e5_m_per_s": 3.77, "resistivity_times_mean_free_path_1e-16_ohm_m2": 14.4, "spin_polarisation_of_current_percent": 90}, "measured": ["Measured on Co (P63/mmc): plasma energy 3.97 eV (Drude fit by eye to infrared optical constants).", "Measured on Co (P63/mmc): product of resistivity and mean free path 12.2 10⁻¹⁶ Ω m² (film, by Fuchs' model, Fuchs-Sondheimer fit of resistivity against thickness)."], "structure": {"cell": {"a": 6.02}, "sites": [["Co", "8c", 0.0558, 0.0558, 0.0558], ["Co", "12d", 0.125, 0.1991, 0.4491]], "relaxed_in": "r²SCAN", "starting_structure": "a calculated one from the Materials Cloud three-dimensional crystals database, as copied in the data set Massive Atomic Diversity"}, "ground_state": {"method": "r²SCAN", "program": "dft", "energy_above_hull_meV_per_atom": 60, "magnetic_order": "ferromagnetic"}, "notes_on_the_results": {"notes": ["The mean plasma frequency is 4.55 eV for the majority spin and 1.03 eV for the minority spin, which add in squares. In these sums the two spins have 0.12 and 0.52 states per eV and atom, with root-mean-square velocities of 8.42 and 0.93 × 10⁵ m/s. With one relaxation time, the current's spin polarisation is 90%, in favour of the majority spin.", "The remaining notes are on the crystal's structure and ground state.", "The crystal lies 60 meV per atom above another structure of this formula, one from the Materials Project in space group Im-3m.", "Another structure of this formula, a measured one (COD 9010968) in space group Fm-3m, lies 54 meV per atom below the crystal."]}, "run_times": {"this_property": ["r²SCAN single point with band energies, 56 runs (20 atoms, 500 k-points, spin-polarised): from 29 s (bands at 28 k-points) to 3.0 min (bands at 196 k-points) on 16 vCPUs (AMD EPYC), summing to 90 min.", "BoltzTraP2, band interpolation and Boltzmann transport, 6 runs (20 atoms, 29 bands): from 28 s (28 irreducible k-points) to 2.7 min (1,785 irreducible k-points) on 4 vCPUs (AMD EPYC), summing to 7.6 min.", "BoltzTraP2, band interpolation and Boltzmann transport (20 atoms, 29 bands, 4,900 irreducible k-points): 6.1 min on 32 vCPUs (AMD EPYC).", "Together these used 28 vCPU-hours."]}}